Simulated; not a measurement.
{"formula": "Rb2NaAl2(PO4)3", "space_group": "P2_1/c", "property": "spin–orbit splittings at the band edges", "method": {"name": "r²SCAN with spin–orbit coupling", "program": "dft", "known_error": "In our tests on 11 semiconductors with no atom heavier than tellurium, r²SCAN's split-off energies were typically 5% under the measured ones (in Carrier and Wei, arXiv:cond-mat/0403409), while its gaps are usually too narrow, and its spin splittings have had only one test against measurement (Sakano et al., arXiv:1205.3005)."}, "notes": ["The bands, and so the gap, were made self-consistent with spin–orbit coupling, with no atom moved.", "The crystal has an inversion, which with time reversal keeps every level twofold, so no band's spins are split.", "Coordinates of k are in the reciprocal axes of the conventional cell.", "The remaining notes are on the crystal's structure and ground state.", "The gap in r²SCAN is typically 20 to 30% too narrow, by our tests."], "structure": {"cell": {"a": 4.849, "b": 8.198, "c": 28.349, "beta": 90.62}, "sites": [["Rb", "4e", 0.2239, 0.1432, 0.4522], ["Rb", "4e", 0.2382, 0.0207, 0.8292], ["Na", "4e", 0.2802, 0.5524, 0.5462], ["Al", "4e", 0.232, 0.0302, 0.2928], ["Al", "4e", 0.3142, 0.1876, 0.6042], ["P", "4e", 0.1963, 0.6904, 0.4521], ["P", "4e", 0.2576, 0.6614, 0.1428], ["P", "4e", 0.2743, 0.2162, 0.7086], ["O", "4e", 0.0368, 0.128, 0.339], ["O", "4e", 0.0822, 0.0874, 0.7281], ["O", "4e", 0.1179, 0.2243, 0.0589], ["O", "4e", 0.1901, 0.2365, 0.1572], ["O", "4e", 0.2338, 0.508, 0.4587], ["O", "4e", 0.2546, 0.1249, 0.2363], ["O", "4e", 0.2683, 0.6763, 0.6179], ["O", "4e", 0.2805, 0.7098, 0.9947], ["O", "4e", 0.3127, 0.5244, 0.1048], ["O", "4e", 0.349, 0.7515, 0.9067], ["O", "4e", 0.4246, 0.659, 0.793], ["O", "4e", 0.4666, 0.6477, 0.1831]], "relaxed_in": "r²SCAN", "starting_structure": "a calculated one from the Materials Project"}, "values": {"r²SCAN_gap_without_the_coupling_eV": 5.55, "r²SCAN_gap_with_the_coupling_eV": 5.55, "valence_top_at": "near k = (0, 0.33, 0)", "conduction_bottom_at": "Γ", "valence_spin_splitting_meV": 0, "valence_spin_splitting_coefficient_α_eV_Å": 0, "conduction_spin_splitting_meV": 0, "conduction_spin_splitting_coefficient_α_eV_Å": 0}, "ground_state": {"method": "r²SCAN", "program": "dft", "energy_above_hull_meV_per_atom": 0, "magnetic_order": "none"}, "notes_on_the_results": {"notes": ["Without the coupling, neither edge is a threefold level that lies clear of the other bands, so no split-off energy is given."]}, "run_times": {"this_property": ["r²SCAN+SOC single point with band energies (80 atoms, 15 k-points, with a search for the band edges over many further k-points): 2.0 min on 16 vCPUs (Intel Xeon)."]}}